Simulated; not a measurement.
{"formula": "ZrTiF6", "space_group": "R-3m", "property": "effective masses", "method": {"name": "r²SCAN+U without spin–orbit coupling or phonons, as the bare bands' conductivity masses, averaged over each edge's carriers at 300 K", "program": "The DFT code and BoltzTraP2 26.3.1"}, "notes": ["A carrier's mass is the harmonic mean over directions.", "The distance to the next band is the least at one k-point, among the states within 0.1 eV of the edge.", "The masses are averaged over magnetic domains.", "The moments are held in their order, which a real crystal may have lost at 300 K. Another order, even of nearly the same energy, can halve or double a heavy mass.", "These masses can depend strongly on the U, and with the same U two codes differed by a quarter in one of our tests. Real carriers in such a crystal may hop as small polarons, which are left out.", "The remaining notes are on the crystal's structure and ground state.", "In our tests on five chlorides and bromides, the gap in r²SCAN with a U was up to 1.5 eV too narrow. We have tested no fluoride, whose gap may be several eV too narrow.", "r²SCAN+U can choose the wrong magnetic order, or give one to a crystal that really has none.", "With a U, an order of the d orbitals can distort a crystal far more than it really does."], "caution": "Some of these results are doubtful; see the notes after them.", "values": {"electron_mass_mₑ": 2.2, "electron_masses_by_direction_mₑ": {"in the ab plane": 2.1, "along c": 2.4}, "electron_density_of_states_mass_mₑ": 2.1, "effective_density_of_conduction_states_at_300_K_per_cm3": 7.4e+19, "distance_to_the_next_conduction_band_of_its_spin_eV": 0.14, "hole_mass_mₑ": 9.5, "hole_masses_by_direction_mₑ": {"in the ab plane": 9.1, "along c": 10}, "hole_density_of_states_mass_mₑ": 15, "effective_density_of_valence_states_at_300_K_per_cm3": 1.5e+21, "distance_to_the_next_valence_band_of_its_spin_eV": 0.0}, "structure": {"cell": {"a": 5.866, "c": 14.2}, "sites": [["Zr", "3a", 0, 0, 0], ["Ti", "3b", 0, 0, 0.5], ["F", "18h", 0.1622, 0.8378, 0.082]], "relaxed_in": "r²SCAN+U (U = 1.4 eV on Ti)", "starting_structure": "a measured one from the Crystallography Open Database"}, "ground_state": {"method": "r²SCAN+U", "program": "dft", "energy_above_hull_meV_per_atom": 34, "magnetic_order": "antiferromagnetic"}, "notes_on_the_results": {"notes": ["The magnetic cell is twice as large as the crystal's primitive cell. That folds the bands, so the next band can be the same one, brought from another wavevector.", "The remaining notes are on the crystal's structure and ground state.", "The crystal's structure is within 0.1 Å of space group Fm-3m.", "The crystal's relaxation began in space group Fm-3m with 8 atoms in the primitive cell, and didn't keep that symmetry."], "on_the_method": {"known_error": "We have no test on magnets or on bands as narrow as its holes', whose masses depend strongly on the functional and the U, and whose real carriers often hop as small polarons."}}, "run_times": {"this_property": ["r²SCAN+U single point with band energies, 5 runs (16 atoms, 216 k-points, spin-polarised): from 31 s (bands at 63 k-points) to 93 s (bands at 291 k-points) on 16 vCPUs, summing to 4.8 min.", "BoltzTraP2, band interpolation and Boltzmann transport (16 atoms, 16 bands, 376 irreducible k-points): 9 s on 4 vCPUs (AMD EPYC).", "Together these used 78 vCPU-minutes."]}}